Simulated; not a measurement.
{"series": "Capture at the (0/-1) level of Hf_In in crystalline InGaZnO₄, with Ga and Zn ordered in rows, alone and with a neighbouring defect", "what_changes": "the neighbour", "about": "These values are gathered from the members' own records, and the series may have further members that aren't given here. A pair of members is compared in the methods that have both. The methods disagree on it if two put it in opposite orders, each by more than any stated margin, and it's otherwise too close to tell if one is within that margin. Signs are counted likewise. A percentage is null where the mean size is within the margin. Agreement between methods doesn't show that they're right.", "quantities": [{"quantity": "the level above the valence band, in eV", "methods_and_checks": ["DFT, in supercells of 120 to 224 sites, with the screened hybrid HSE06, r²SCAN with 1/ε∞ of exact exchange (DD-r²SCAN), the middle-range hybrid HISS and plain r²SCAN. Each has its own band edges and its own curves, along the line between the two charges' minima. A small v is a vacancy. HSE06's levels passed their lab check, missing 55 measured ones, mostly in Si, Ge and GaN, by 0.13 eV on average (10% of the gap), while HISS's and r²SCAN's failed it. HSE06's differences within a host missed by 0.14 eV, nearly their own mean size, its only three in oxides were about 0.4 eV too shallow, and no gate oxide or silicon nitride was checked."], "members": [{"member": "Hf_In–v_Ga", "note": "It lies on site 2 of In's 2 kinds (6 O at a mean 2.19 Å in the crystal). 0 is never the stable charge.", "HSE06": 1.11, "DD-r²SCAN": 1.76, "HISS": 1.65, "r²SCAN": 0.35}, {"member": "Hf_In–v_Zn", "note": "It lies on site 1 of In's 2 kinds (6 O at a mean 2.19 Å in the crystal). Its own record has further notes.", "HSE06": 0.88, "DD-r²SCAN": 1.56, "HISS": 1.45}, {"member": "Hf_In–O_i", "note": "It lies on site 2 of In's 2 kinds (6 O at a mean 2.19 Å in the crystal). 0 is never the stable charge.", "HSE06": 2.31, "DD-r²SCAN": 2.92, "HISS": 2.81, "r²SCAN": 1.43}], "agreement": {"margin": 0.03, "all methods": {"on_each_member's_sign": {"agree": 3, "disagree": 0}, "on_each_pair's_order": {"agree": 3, "disagree": 0}}, "DD-r²SCAN against HSE06": {"on_each_member's_sign": {"agree": 3, "disagree": 0}, "on_each_pair's_order": {"agree": 3, "disagree": 0}, "mean_difference": 0.647, "mean_absolute_difference_as_percent_of_the_mean_size": 45.1, "mean_absolute_difference_in_changes_between_members_as_percent_of_their_mean_size": 4.9}, "HISS against HSE06": {"on_each_member's_sign": {"agree": 3, "disagree": 0}, "on_each_pair's_order": {"agree": 3, "disagree": 0}, "mean_difference": 0.537, "mean_absolute_difference_as_percent_of_the_mean_size": 37.4, "mean_absolute_difference_in_changes_between_members_as_percent_of_their_mean_size": 4.9}, "r²SCAN against HSE06": {"on_each_member's_sign": {"agree": 2, "disagree": 0}, "on_each_pair's_order": {"agree": 1, "disagree": 0}, "mean_difference": -0.82, "mean_absolute_difference_as_percent_of_the_mean_size": 48.0, "mean_absolute_difference_in_changes_between_members_as_percent_of_their_mean_size": 10.0}}}, {"quantity": "the mean of the two charges' relaxation energies, in eV", "methods_and_checks": ["DFT, in supercells of 120 to 224 sites, with the screened hybrid HSE06, r²SCAN with 1/ε∞ of exact exchange (DD-r²SCAN), the middle-range hybrid HISS and plain r²SCAN. Each has its own band edges and its own curves, along the line between the two charges' minima. A small v is a vacancy. These missed their lab check: 20 in HSE06, mostly in GaN, were too large by 0.17 eV on average (53% of their mean), as an offset and not a factor, though changes within a host were good to 28%."], "members": [{"member": "Hf_In–v_Ga", "note": "It lies on site 2 of In's 2 kinds (6 O at a mean 2.19 Å in the crystal). 0 is never the stable charge.", "HSE06": 1.01, "DD-r²SCAN": 1.2, "HISS": 1.31, "r²SCAN": 0.44}, {"member": "Hf_In–v_Zn", "note": "It lies on site 1 of In's 2 kinds (6 O at a mean 2.19 Å in the crystal). Its own record has further notes.", "HSE06": 1.13, "DD-r²SCAN": 1.35, "HISS": 1.52}, {"member": "Hf_In–O_i", "note": "It lies on site 2 of In's 2 kinds (6 O at a mean 2.19 Å in the crystal). 0 is never the stable charge.", "HSE06": 1.51, "DD-r²SCAN": 1.62, "HISS": 1.7, "r²SCAN": 1.22}], "agreement": {"margin": 0.03, "all methods": {"on_each_member's_sign": {"agree": 3, "disagree": 0}, "on_each_pair's_order": {"agree": 3, "disagree": 0}}, "DD-r²SCAN against HSE06": {"on_each_member's_sign": {"agree": 3, "disagree": 0}, "on_each_pair's_order": {"agree": 3, "disagree": 0}, "mean_difference": 0.173, "mean_absolute_difference_as_percent_of_the_mean_size": 14.2, "mean_absolute_difference_in_changes_between_members_as_percent_of_their_mean_size": 22.0}, "HISS against HSE06": {"on_each_member's_sign": {"agree": 3, "disagree": 0}, "on_each_pair's_order": {"agree": 3, "disagree": 0}, "mean_difference": 0.293, "mean_absolute_difference_as_percent_of_the_mean_size": 24.1, "mean_absolute_difference_in_changes_between_members_as_percent_of_their_mean_size": 40.0}, "r²SCAN against HSE06": {"on_each_member's_sign": {"agree": 2, "disagree": 0}, "on_each_pair's_order": {"agree": 1, "disagree": 0}, "mean_difference": -0.43, "mean_absolute_difference_as_percent_of_the_mean_size": 34.1, "mean_absolute_difference_in_changes_between_members_as_percent_of_their_mean_size": 56.0}}}, {"quantity": "the classical barrier to capturing an electron, in eV, where the level is in the gap and the curves give one under 2.5", "methods_and_checks": ["DFT, in supercells of 120 to 224 sites, with the screened hybrid HSE06, r²SCAN with 1/ε∞ of exact exchange (DD-r²SCAN), the middle-range hybrid HISS and plain r²SCAN. Each has its own band edges and its own curves, along the line between the two charges' minima. A small v is a vacancy. These missed their lab check: half of 16 in HSE06 were 0.12 to 2.3 eV where the measured activation energy is under 0.09, so a high one doesn't show that the real capture is slow."], "members": [{"member": "Hf_In–v_Ga", "note": "It lies on site 2 of In's 2 kinds (6 O at a mean 2.19 Å in the crystal). 0 is never the stable charge. HSE06's, DD-r²SCAN's and r²SCAN's rest on an extended curve."}, {"member": "Hf_In–v_Zn", "note": "It lies on site 1 of In's 2 kinds (6 O at a mean 2.19 Å in the crystal). Its own record has further notes.", "HSE06": 0.09}, {"member": "Hf_In–O_i", "note": "It lies on site 2 of In's 2 kinds (6 O at a mean 2.19 Å in the crystal). 0 is never the stable charge.", "DD-r²SCAN": 0.05, "HISS": 0.05}]}, {"quantity": "the classical barrier to capturing a hole, in eV, where the level is in the gap and the curves give one under 2.5", "methods_and_checks": ["DFT, in supercells of 120 to 224 sites, with the screened hybrid HSE06, r²SCAN with 1/ε∞ of exact exchange (DD-r²SCAN), the middle-range hybrid HISS and plain r²SCAN. Each has its own band edges and its own curves, along the line between the two charges' minima. A small v is a vacancy. These missed their lab check: half of 16 in HSE06 were 0.12 to 2.3 eV where the measured activation energy is under 0.09, so a high one doesn't show that the real capture is slow."], "members": [{"member": "Hf_In–v_Ga", "note": "It lies on site 2 of In's 2 kinds (6 O at a mean 2.19 Å in the crystal). 0 is never the stable charge. HSE06's, DD-r²SCAN's and HISS's rest on an extended curve.", "HSE06": 0.04, "HISS": 0.08, "r²SCAN": 0.0}, {"member": "Hf_In–v_Zn", "note": "It lies on site 1 of In's 2 kinds (6 O at a mean 2.19 Å in the crystal). Its own record has further notes. HSE06's and DD-r²SCAN's rest on an extended curve.", "HSE06": 0.02, "DD-r²SCAN": 0.02, "HISS": 0.0}, {"member": "Hf_In–O_i", "note": "It lies on site 2 of In's 2 kinds (6 O at a mean 2.19 Å in the crystal). 0 is never the stable charge. HSE06's and r²SCAN's rest on an extended curve.", "r²SCAN": 0.04}]}]}